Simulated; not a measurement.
{"formula": "Zr2I3Br3", "space_group": "P-62m", "property": "spin–orbit splittings at the band edges", "method": {"name": "r²SCAN with spin–orbit coupling", "program": "dft", "known_error": "In our tests on 11 semiconductors with no atom heavier than tellurium, r²SCAN's split-off energies were typically 5% under the measured ones (in Carrier and Wei, arXiv:cond-mat/0403409), while its gaps are usually too narrow, and its spin splittings have had only one test against measurement (Sakano et al., arXiv:1205.3005)."}, "notes": ["The bands, and so the gap, were made self-consistent with spin–orbit coupling, with no atom moved."], "caution": "The crystal's structure or ground state is in some doubt; see the notes after the results.", "values": {"r²SCAN_gap_without_the_coupling_eV": 0.31, "r²SCAN_gap_with_the_coupling_eV": 0.31, "valence_top_at": "H", "conduction_bottom_at": "M", "valence_spin_splitting_meV": 0, "conduction_spin_splitting_meV": 0, "conduction_spin_splitting_coefficient_α_eV_Å": "under 0.05"}, "structure": {"cell": {"a": 7.131, "c": 6.423}, "sites": [["Zr", "2e", 0, 0, 0.2672], ["I", "3f", 0.3327, 0, 0], ["Br", "3g", 0.6873, 0, 0.5]], "relaxed_in": "r²SCAN+rVV10", "starting_structure": "a calculated one from the Open Quantum Materials Database"}, "ground_state": {"method": "r²SCAN+rVV10", "program": "dft", "energy_above_hull_meV_per_atom": 9, "magnetic_order": "none"}, "notes_on_the_results": {"notes": ["Without the coupling, neither edge is a threefold level that lies clear of the other bands, so no split-off energy is given.", "Spins at the valence edge: the band's two branches lie within 1 meV of each other. The edge is a valley away from the k-points at which time reversal makes them meet, so it has no linear coefficient.", "Spins at the conduction edge: the band's two branches lie within 1 meV of each other. Near M they have no splitting that is linear in k, or one with a coefficient under 0.05 eV Å. The fit gives about 0.014, which is too small to be resolved here.", "The remaining notes are on the crystal's structure and ground state.", "In r²SCAN+rVV10, a gap as narrow as this crystal's is often half the real one, or less."]}, "run_times": {"this_property": ["r²SCAN single point, 2 runs (8 atoms): 8 s (4×4×4 k-mesh) and 13 s (162 k-points) on 4 vCPUs (AMD EPYC).", "r²SCAN single point with band energies, 3 runs (8 atoms, 5×5×5 k-mesh): from 13 s (bands at 34 k-points) to 21 s (bands at 70 k-points) on 4 vCPUs (AMD EPYC), summing to 48 s.", "r²SCAN+SOC single point with band energies (8 atoms, 80 k-points, with a search for the band edges over many further k-points): 21 s on 16 vCPUs (AMD EPYC).", "Together these used 10 vCPU-minutes."]}}